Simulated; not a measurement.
{"formula": "Sc6Si2Te3Se", "space_group": "C2/m", "property": "plasma frequency and Fermi velocity", "method": {"name": "r²SCAN", "program": "The DFT code and BoltzTraP2 26.3.1", "known_error": "In our tests on 28 metals, its plasma frequencies missed the measured ones by 13% in the median and were mostly too high, most of all in the magnets Fe and FeSn, at 1.7 and 2.6 times the measured."}, "notes": ["BoltzTraP2 interpolated the bands from 614 irreducible k-points. The sums over the Fermi surface are at 300 K, without spin–orbit coupling. The plasma frequency is Drude's, unscreened. All electrons are taken to have one mean free path λ, which isn't calculated. Correlations that make electrons heavier are left out."], "structure": {"cell": {"a": 17.638, "b": 3.983, "c": 8.126, "beta": 104.59}, "sites": [["Sc", "4i", 0.1645, 0, 0.6117], ["Sc", "4i", 0.1743, 0, 0.0649], ["Sc", "4i", 0.4867, 0, 0.2579], ["Si", "4i", 0.3326, 0, 0.1658], ["Te", "2a", 0, 0, 0], ["Te", "4i", 0.3368, 0, 0.6643], ["Se", "2c", 0, 0, 0.5]], "relaxed_in": "r²SCAN", "starting_structure": "a calculated one from the Alexandria database"}, "values": {"plasma_frequency_eV": 3.2, "rms_fermi_velocity_1e5_m_per_s": 4.75, "resistivity_times_mean_free_path_1e-16_ohm_m2": 23.8, "lowest_plasma_frequency_eV": 2.45, "highest_plasma_frequency_eV": 3.69, "resistivity_times_mean_free_path_along_best_axis_1e-16_ohm_m2": 18.6, "resistivity_times_mean_free_path_along_worst_axis_1e-16_ohm_m2": 38.7}, "ground_state": {"method": "r²SCAN", "program": "dft", "energy_above_hull_meV_per_atom": 9, "magnetic_order": "none"}, "notes_on_the_results": {"notes": ["The plasma frequency is 3.69 eV along b, 3.33 at 18° from [101] and 2.45 at 24° from [10−1], with a root mean square of 3.20. On their own k-mesh, these sums have 0.40 states per eV and atom at the Fermi level.", "The resistivity times λ is 18.6 × 10⁻¹⁶ Ω m² along b, 21.7 at 19° from [101] and 38.7 at 22° from [10−1], with a harmonic mean of 23.8."]}, "run_times": {"this_property": ["r²SCAN single point with band energies, 5 runs (12 atoms, 160 k-points): from 13 s (bands at 86 k-points) to 30 s (bands at 614 k-points) on 16 vCPUs (AMD EPYC), summing to 1.8 min.", "BoltzTraP2, band interpolation and Boltzmann transport, 3 runs (12 atoms, 4 bands): from 3 s (86 irreducible k-points) to 3 s (614 irreducible k-points) on 4 vCPUs (AMD EPYC), summing to 9 s.", "Together these used 29 vCPU-minutes."]}}